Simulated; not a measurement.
{"formula": "SrCrO4", "space_group": "P2_1/c", "property": "effective masses", "method": {"name": "r²SCAN without spin–orbit coupling or phonons, as the bare bands' conductivity masses, averaged over each edge's carriers at 300 K", "program": "The DFT code and BoltzTraP2 26.3.1"}, "notes": ["A carrier's mass is the harmonic mean over directions.", "The distance to the next band is the least at one k-point, among the states within 0.1 eV of the edge.", "Coordinates of k are in the reciprocal axes of the conventional cell.", "The remaining notes are on the crystal's structure and ground state.", "In a chromate or an alkali metal's vanadate, the gap in r²SCAN can be too wide, as four were by 15 to 23% in our tests."], "caution": "Some of these results are doubtful; see the notes after them.", "structure": {"cell": {"a": 6.734, "b": 7.392, "c": 8.594, "beta": 126.55}, "sites": [["Sr", "4e", 0.1709, 0.1579, 0.273], ["Cr", "4e", 0.3119, 0.6653, 0.1972], ["O", "4e", 0.1197, 0.6618, 0.6198], ["O", "4e", 0.2005, 0.5047, 0.257], ["O", "4e", 0.3299, 0.6019, 0.0239], ["O", "4e", 0.4072, 0.2204, 0.1217]], "relaxed_in": "r²SCAN", "starting_structure": "a measured one from the Crystallography Open Database"}, "values": {"electron_mass_mₑ": 9.7, "electron_masses_by_direction_mₑ": {"along c": 7.4, "along b": 9.5, "normal to the bc plane": 14}, "electron_density_of_states_mass_mₑ": 21, "effective_density_of_conduction_states_at_300_K_per_cm3": 2.4e+21, "conduction_bottom_at": "near k = (0.1, 0.17, 0.13)", "distance_to_the_next_conduction_band_eV": 0.0, "hole_mass_mₑ": 6.9, "hole_masses_by_direction_mₑ": {"at 9° from the normal to the bc plane": 5.3, "along b": 5.7, "at 9° from c": 15}, "hole_density_of_states_mass_mₑ": 6.4, "effective_density_of_valence_states_at_300_K_per_cm3": 4.1e+20, "valence_top_at": "zone-boundary point k = (0.5, 0, 0)", "distance_to_the_next_valence_band_eV": 0.0}, "ground_state": {"method": "r²SCAN", "program": "dft", "energy_above_hull_meV_per_atom": 0, "magnetic_order": "none"}, "notes_on_the_results": {"notes": ["HSE06 puts the conduction bottom near k = (0.25, 0.19, 0.18), so the electrons' masses may differ from these."], "on_the_method": {"known_error": "We have no test on bands as narrow as its electrons' and holes', whose masses depend strongly on the functional, and whose real carriers often hop as small polarons."}}, "run_times": {"this_property": ["r²SCAN single point with band energies, 2 runs (24 atoms, 36 k-points): 11 s (bands at 1 k-point) and 59 s (bands at 52 k-points) on 4 vCPUs (Intel Xeon).", "r²SCAN single point with band energies, 2 runs (24 atoms, 36 k-points): 26 s (bands at 286 k-points) and 66 s (bands at 320 k-points) on 16 vCPUs.", "r²SCAN single point with band energies, 2 runs (24 atoms, 36 k-points): 6 s (bands at 260 k-points) and 7 s (bands at 320 k-points) on one H100 GPU.", "BoltzTraP2, band interpolation and Boltzmann transport (24 atoms, 16 bands, 562 irreducible k-points): 8 s on 4 vCPUs (AMD EPYC).", "Together these used 30 vCPU-minutes and 12 s of an H100."]}}